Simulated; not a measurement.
{"film": "amorphous In–Ga–Zn oxide (In:Ga:Zn = 1:4:1)", "defect": "one added H", "series": "Added H atoms in amorphous In–Ga–Zn oxide (In:Ga:Zn = 1:4:1), from site to site", "method": "Plane-wave PAW DFT in our DFT code, at the one k-point (¼, ¼, ¼) and at the film's own fixed lattice. r²SCAN found the structures, with the middle of a smooth cutoff at 330 eV in the searches and then at 540 eV. HSE06, DD-PBE0 and HISS are single points at those structures, at 510 eV. DD-PBE0 has 1/ε∞ = 0.294 of exact exchange, by the film's calculated ε∞, and HISS is a double range-separated hybrid. An even number of electrons was relaxed without spin, and then tested for a lower magnetic state in r²SCAN, but in the hybrids only at saddles with a narrow gap. \"HSE06, relaxed\" is no single point, but has each structure converged again in HSE06. At each charge DFT relaxed starting structures about the site, and for a full shell that stayed there a learned potential proposed more. The lowest form at the site was taken, which needn't be the lowest in the cell. Where hops were searched, it then settled, step by step, into any lower minimum that it reaches with its electrons kept, either over less than 0.2 eV or, if that minimum is no hop away, by a way no higher than its lowest hop. Values are for the settled form unless they say otherwise. H was searched throughout one sphere, of radius 3.5 Å about an O, so its forms lie at different places. At +1 it's a hydroxyl. At −1 it was searched as H⁻ on metal, and separately as a hydroxyl beside two electrons that metals trap within 4.2 Å of the H, and a level takes the lower of those in each method unless it says otherwise. That second search mostly began by drawing two metals together as the O between them made way. It had no learned potential, hops or settling, so how fast its form arises is unknown, and charge 0 wasn't started from it. A hop moves an O or H by over 1.5 Å to another site, or changes what an H is bonded to. It keeps any trapped electrons at every minimum and saddle on its way, and in r²SCAN has a barrier back of at least 0.15 eV. Its barrier is r²SCAN's highest saddle over the start, with no zero-point energy or correction for images. Where it has several, those within 0.1 eV of that one were tested too, and some lower ones, as where its prefactor is large. Its rate adds the waiting time over any of them that lengthens the wait by a quarter or more in some method. An untested one may still be the slowest. A rate is along that one way, and counts no time in any minimum but the start. A hop's end may fall further. A single hop may be undone, so these aren't the activation energies of diffusion. Climbing-image nudged elastic bands (NEBs) ran towards the likeliest neighbouring minima. A saddle was sought at each hump, and any that converged was relaxed down both sides, until saddles, or NEBs with no hump, joined the two ends, or a few rounds had run. The lowest hops found are given, with each sort of end in turn. Rates are from harmonic transition-state theory with quantum modes and no thermal expansion, times Skodje and Truhlar's tunnelling factor for a parabolic barrier. A prefactor is one saddle's rate divided by exp(−barrier/kT), so it includes the zero-point energy, which the barrier leaves out. Every method's rate has r²SCAN's prefactor, in which any other mode within 15 cm⁻¹ of zero counts as 15. The modes are the whole cell's, at the lower cutoff. Structures and charges are r²SCAN's. In, Ga and Zn count as bonded to O within 2.65, 2.35 and 2.5 Å, and to H within 2.45, 2.2 and 2.25. A bond to O is broken or made if it passes that by 0.15 Å on both sides. Coordinates are in Å from the O, the vacant site, the H or the middle of two H.", "film's_making": "The film is modelled by 8 cubic, periodic and stoichiometric cells of 174 atoms, with no surface and no hydrogen of their own. A learned potential cooled each from a melt, at 10 K/ps from 1,900 to 700 K, at no pressure. r²SCAN relaxed the cells to zero pressure, though a cube keeps a shear stress of about 1 GPa, and aged them: it put a vacancy (neutral, and +2) or a proton at each O, or a hydride beside each metal atom, relaxed, undid that and relaxed again, and kept any form that was over 0.04 eV lower with no O–O or metal–metal bond. A wider search can still find lower ones. A sputtered or ALD film isn't made so, and its structure may differ.", "known_errors": "At 34 sites r²SCAN's search was repeated with twice the effort and another seed. Of their 50 lowest barriers, 37 stayed within 0.05 eV. The rest moved by a median of 24%, and three several-fold, mostly as the defect began in another form. At the full cutoff and with opposite finite differences, 12 hops' r²SCAN prefactors moved by 0.08 of a decade (root mean square; 20%), but the harmonic approximation itself wasn't tested. Converged again in cells eight times as large, in r²SCAN at the lower cutoff, 61 barriers moved by 0.10 eV (root mean square; 12% of their mean), and most where the defect rearranges the film widely. Nine more had saddles whose filled level lay over r²SCAN's conduction edge or within 0.3 eV of it, and at least four of those ionised. Even with their electrons kept at the defect, the nine fell by 25% on average (17% in HSE06 at those structures), and two by over 75%. At the same structures, 31 r²SCAN barriers differed in VASP by 0.05 eV (root mean square; 6%). Against the RPA at the same structures, 36 barriers of defects with H were on average 12% lower in r²SCAN, and 7 to 8% in HSE06 and DD-PBE0, while HISS's scattered by 12%. For 24 of bare vacancies, the root mean square difference was 5% in HSE06 and DD-PBE0, 10% in r²SCAN and 14% in HISS. ", "lab_check": "We found no measurement of single hops in a film, or of H⁻'s, so only H⁺'s long-range diffusion was tested. For H⁺ in crystalline In₂O₃, HSE06's diffusivity at 450 °C was 6 times the measured one, within our bar of 30 times, but its activation energy was 44% (0.21 eV) too high, which misses our bar of 25%. In amorphous InGaZnO₄, HSE06's diffusivity (a geometric mean of eight cells) was off from four measured ones by a factor of 12 (from the logarithms' root mean square), within the bar of 30, being about 12 times too low at 100 °C and 19 times too high at 400. Its activation energy was 54% (0.44 eV) over the slope through those four, which misses the bar of 25%, and the other methods' were 46 to 68% over. The search was widened after the first comparison, in which HSE06 had a factor of 14 and 61%. The four are from one study, by way of a later paper's figure, of films rich in H whose ratio we took to be 1:1:1, and don't lie on one line: deuterium's slope up to 200 °C is 0.89 eV, and H's from 300 °C is 1.29. In crystalline ZnO, where we set no bar as measured slopes disagree, HSE06's diffusivity at 300 °C was about 85 times two measured ones, which traps may lower. Models of films' anneals and transistors' drift that were built on like calculations have missed their tests against measurements.", "cell": {"atoms": "In12 Ga48 Zn12 O102", "side_Å": 12.87, "film's_density_g/cm³": 5.53}, "site": "cell 4, site 108, an O that was chosen at random, apart from its cell's others", "charges": [{"charge": "+1", "start": {"hydrogen_is": "a hydroxyl", "hydrogen": [{"nearest_O_Å": 0.983, "next_O_Å": 1.88, "between_those_O_Å": 2.75, "nearest_O's_metals": "Ga at 1.91 Å (4 O), Ga at 1.93 Å (5 O)", "Bader_charge_e": 0.63}]}, "search": "18 relaxations at neighbouring places, 26 NEBs and 38 saddles", "hops": [{"hop": "the proton moves to another O", "saddles_on_the_way": 1, "H_moves_Å": [1.35], "film's_change": {"furthest_move": "Ga by 0.80 Å", "move_over_0.5_Å": "1 Ga and 1 O", "bonds_broken": "4 Ga–O", "bonds_made": "3 Ga–O"}, "saddle": {"its_unstable_mode_moves_most": "H", "hydrogen": [{"nearest_O_Å": 1.213, "next_O_Å": 1.25, "between_those_O_Å": 2.42, "nearest_O's_metals": "Ga at 1.88 Å (4 O), Ga at 1.89 Å (5 O)", "Bader_charge_e": 0.63}], "atoms_within_3.5_Å_of_the_moving_H_xyz": "H 0.00 0.00 0.00; O 0.95 0.24 0.71; O -1.15 -0.38 -0.32; Ga 0.09 -0.75 2.05; Ga -2.53 0.84 -0.27; Ga -1.38 -2.30 -0.31; O -0.19 -2.38 1.30; O 1.02 1.43 -2.13; Ga 2.80 -0.08 0.43; O 0.64 -1.48 -2.34; O -1.73 2.24 -1.25; Ga -0.73 1.57 -2.62; O -1.47 -0.23 2.83; O 2.73 -1.71 -0.61; Zn 1.94 -0.19 -2.74; Ga 1.44 -2.86 -1.37", "imaginary_wavenumber_cm⁻¹": 975}, "end": {"hydrogen_is": "a hydroxyl", "hydrogen": [{"nearest_O_Å": 0.975, "next_O_Å": 1.99, "between_those_O_Å": 2.78, "nearest_O's_metals": "Ga at 1.89 Å (4 O), Ga at 1.99 Å (5 O)", "Bader_charge_e": 0.62}]}, "end_over_the_start_eV": {"r²SCAN": -0.19, "HSE06": -0.27, "DD-PBE0": -0.31, "HISS": -0.38, "HSE06, relaxed": -0.27}, "barrier_eV": {"r²SCAN": 0.37, "HSE06": 0.38, "DD-PBE0": 0.39, "HISS": 0.42, "HSE06, relaxed": 0.38}, "barrier's_range_across_methods": {"eV": 0.05, "percent_of_their_mean": 13}, "repeats": [{"method": "Exact exchange with RPA correlation in our DFT code, on r²SCAN's orbitals, with a screening cutoff of 200 eV and at the same k-point and structures. The program warns of so coarse a mesh, but in one InGaZnO₄ cell a 2×2×2 one moved a level and two barriers by under 0.01 eV (about 1% of a barrier).", "barrier_eV": 0.45}], "zero-point_change_eV": -0.14, "rates": {"100 °C": {"prefactor_THz": 2800.0, "log10_of_the_rate_per_second": {"r²SCAN": 10.4, "HSE06": 10.4, "DD-PBE0": 10.1, "HISS": 9.7, "HSE06, relaxed": 10.4}, "range_in_decades": 0.7, "H's_rate_over_D's": 5.1}, "250 °C": {"prefactor_THz": 750.0, "log10_of_the_rate_per_second": {"r²SCAN": 11.3, "HSE06": 11.2, "DD-PBE0": 11.1, "HISS": 10.8, "HSE06, relaxed": 11.2}, "range_in_decades": 0.5, "H's_rate_over_D's": 3.1}, "400 °C": {"prefactor_THz": 390.0, "log10_of_the_rate_per_second": {"r²SCAN": 11.8, "HSE06": 11.8, "DD-PBE0": 11.6, "HISS": 11.4, "HSE06, relaxed": 11.8}, "range_in_decades": 0.4, "H's_rate_over_D's": 2.4}}}, {"hop": "the proton moves to another O", "saddles_on_the_way": 1, "H_moves_Å": [1.83], "film's_change": {"furthest_move": "Ga by 0.78 Å", "move_over_0.5_Å": "1 Ga and 1 O", "bonds_broken": "1 Ga–O", "bonds_made": "2 Ga–O"}, "saddle": {"its_unstable_mode_moves_most": "H", "hydrogen": [{"nearest_O_Å": 1.164, "next_O_Å": 1.39, "between_those_O_Å": 2.53, "nearest_O's_metals": "Ga at 1.95 Å (4 O), Zn at 1.95 Å (4 O), Ga at 2.05 Å (5 O)", "Bader_charge_e": 0.63}], "atoms_within_3.5_Å_of_the_moving_H_xyz": "H 0.00 0.00 0.00; O -0.07 -0.59 -1.00; O 0.41 0.57 1.20; O -2.11 -0.01 0.84; Zn 1.31 0.47 -1.91; Ga 0.82 -2.33 -0.40; O 0.40 2.10 -1.33; O 2.26 -1.19 0.08; Ga 2.24 0.45 1.16; Ga -0.76 -0.18 2.45; Ga -1.57 -0.91 -2.21; Ga -2.17 -1.87 0.53; O -0.82 -1.97 1.99; Ga -1.37 2.23 -1.75; O -0.86 -3.02 -0.32; O 2.75 1.82 -0.03; O -2.35 0.80 -2.35", "imaginary_wavenumber_cm⁻¹": 859}, "end": {"hydrogen_is": "a hydroxyl", "hydrogen": [{"nearest_O_Å": 0.999, "next_O_Å": 1.76, "between_those_O_Å": 2.66, "nearest_O's_metals": "Ga at 1.95 Å (4 O), Zn at 1.97 Å (4 O), Ga at 2.16 Å (5 O)", "Bader_charge_e": 0.63}]}, "end_over_the_start_eV": {"r²SCAN": 0.11, "HSE06": 0.09, "DD-PBE0": 0.07, "HISS": 0.06, "HSE06, relaxed": 0.09}, "barrier_eV": {"r²SCAN": 0.93, "HSE06": 1.0, "DD-PBE0": 1.04, "HISS": 1.14, "HSE06, relaxed": 1.0}, "barrier's_range_across_methods": {"eV": 0.21, "percent_of_their_mean": 21}, "zero-point_change_eV": -0.13, "rates": {"100 °C": {"prefactor_THz": 380.0, "log10_of_the_rate_per_second": {"r²SCAN": 2.0, "HSE06": 1.0, "DD-PBE0": 0.6, "HISS": -0.9, "HSE06, relaxed": 1.1}, "range_in_decades": 2.9, "H's_rate_over_D's": 4.3}, "250 °C": {"prefactor_THz": 100.0, "log10_of_the_rate_per_second": {"r²SCAN": 5.0, "HSE06": 4.4, "DD-PBE0": 4.0, "HISS": 3.0, "HSE06, relaxed": 4.4}, "range_in_decades": 2.0, "H's_rate_over_D's": 2.8}, "400 °C": {"prefactor_THz": 55.0, "log10_of_the_rate_per_second": {"r²SCAN": 6.8, "HSE06": 6.2, "DD-PBE0": 6.0, "HISS": 5.2, "HSE06, relaxed": 6.2}, "range_in_decades": 1.6, "H's_rate_over_D's": 2.3}}}, {"hop": "the proton moves to another O", "saddles_on_the_way": 2, "at_the_highest": "a rearrangement on the way", "H_moves_Å": [1.51], "film's_change": {"furthest_move": "O by 0.73 Å", "move_over_0.5_Å": "1 O and 2 Ga", "bonds_broken": "3 Ga–O", "bonds_made": "3 Ga–O"}, "saddle": {"its_unstable_mode_moves_most": "Ga", "hydrogen": [{"nearest_O_Å": 0.981, "next_O_Å": 1.95, "between_those_O_Å": 2.84, "nearest_O's_metals": "Ga at 1.93 Å (5 O), Ga at 2.13 Å (5 O)", "Bader_charge_e": 0.59}], "moving_O's_metals": "Ga at 1.84 Å (4 O), Ga at 1.86 Å (5 O)", "atoms_within_3.5_Å_of_the_moving_O_xyz": "O 0.00 0.00 0.00; Ga 1.83 -0.12 -0.09; Ga -1.32 -1.07 0.76; H 0.48 -1.57 -1.05; Ga 0.21 2.03 1.26; O 1.80 0.95 1.55; O 0.02 -1.55 2.30; O 1.18 -2.14 -1.44; O 2.20 0.86 -1.62; O -2.55 -0.91 -0.96; O 0.08 2.89 -0.38; O -1.38 1.69 2.05; O -0.20 0.98 -2.95; Ga 0.87 2.28 -2.03; O -1.41 -2.85 0.29; Ga 1.24 -0.28 2.94; O -2.71 -0.58 1.86; O 2.99 -1.46 0.34", "imaginary_wavenumber_cm⁻¹": 74}, "end": {"hydrogen_is": "a hydroxyl", "hydrogen": [{"nearest_O_Å": 0.975, "next_O_Å": 2.01, "between_those_O_Å": 2.57, "nearest_O's_metals": "Ga at 1.98 Å (5 O), Ga at 2.01 Å (5 O), Zn at 2.45 Å (5 O)", "Bader_charge_e": 0.6}]}, "end_over_the_start_eV": {"r²SCAN": 0.69, "HSE06": 0.68, "DD-PBE0": 0.68, "HISS": 0.69, "HSE06, relaxed": 0.68}, "barrier_eV": {"r²SCAN": 1.01, "HSE06": 1.02, "DD-PBE0": 1.02, "HISS": 1.03, "HSE06, relaxed": 1.02}, "barrier's_range_across_methods": {"eV": 0.02, "percent_of_their_mean": 2}, "zero-point_change_eV": -0.02, "rates": {"100 °C": {"prefactor_THz": 12.0, "log10_of_the_rate_per_second": {"r²SCAN": -0.5, "HSE06": -0.7, "DD-PBE0": -0.7, "HISS": -0.9, "HSE06, relaxed": -0.7}, "range_in_decades": 0.3, "H's_rate_over_D's": 1.0}, "250 °C": {"prefactor_THz": 12.0, "log10_of_the_rate_per_second": {"r²SCAN": 3.4, "HSE06": 3.3, "DD-PBE0": 3.2, "HISS": 3.1, "HSE06, relaxed": 3.2}, "range_in_decades": 0.2, "H's_rate_over_D's": 1.0}, "400 °C": {"prefactor_THz": 12.0, "log10_of_the_rate_per_second": {"r²SCAN": 5.5, "HSE06": 5.5, "DD-PBE0": 5.4, "HISS": 5.4, "HSE06, relaxed": 5.4}, "range_in_decades": 0.2, "H's_rate_over_D's": 1.0}}}]}, {"charge": "−1", "start": {"hydrogen_is": "H on metal", "hydrogen": [{"nearest_O_Å": 2.339, "its_metals": "Ga at 1.57 Å (4 O)", "Bader_charge_e": -0.41}]}, "search": "22 relaxations at neighbouring places, 14 NEBs and 17 saddles", "ionising": "It can give electrons to the conduction band, as it becomes a hydroxyl. In r²SCAN the lowest such way found has its top 1.42 eV over the start. That is only an upper bound, and has no rate, since the band lies well over its true edge at this k-point. That way is lower than any hop that was found at this charge, so in r²SCAN it would probably ionise first.", "hops": [{"hop": "from H on metal to a hydroxyl", "saddles_on_the_way": 1, "H_moves_Å": [2.03], "film's_change": {"furthest_move": "O by 0.53 Å", "move_over_0.5_Å": "1 O", "bonds_broken": "1 Ga–O"}, "saddle": {"its_unstable_mode_moves_most": "H", "hydrogen": [{"nearest_O_Å": 1.337, "next_O_Å": 2.67, "between_those_O_Å": 2.97, "nearest_O's_metals": "Ga at 1.83 Å (4 O), Ga at 1.90 Å (5 O)", "its_metals": "Ga at 1.61 Å (3 O)", "Bader_charge_e": 0.07}], "atoms_within_3.5_Å_of_the_moving_H_xyz": "H 0.00 0.00 0.00; O 0.57 -1.17 0.30; Ga 0.21 1.44 -0.69; Ga -0.99 -1.99 0.82; O -2.36 -1.23 -0.16; O 1.18 0.98 -2.23; Ga 2.01 -1.12 1.55; O 1.29 2.54 0.47; O -2.00 1.03 1.93; In 1.38 -1.05 -2.64; O 0.92 -0.58 3.01; Ga -0.81 0.05 3.16; O 3.08 0.37 1.04; O -0.80 3.04 -0.97; O -1.73 -1.46 2.40; Ga -3.21 -0.01 1.00", "imaginary_wavenumber_cm⁻¹": 945}, "end": {"hydrogen_is": "a hydroxyl", "hydrogen": [{"nearest_O_Å": 1.022, "next_O_Å": 2.75, "between_those_O_Å": 2.96, "nearest_O's_metals": "Ga at 1.87 Å (4 O), Ga at 1.96 Å (5 O)", "Bader_charge_e": 0.44}], "trapped_electrons": {"of_the_highest_filled_level": "Ga with 3 O has 27% (and gains 0.91 e)"}}, "end_over_the_start_eV": {"r²SCAN": 1.35, "HSE06": 1.39, "DD-PBE0": 1.44, "HISS": 1.56, "HSE06, relaxed": 1.37}, "barrier_eV": {"r²SCAN": 1.55, "HSE06": 1.6, "DD-PBE0": 1.64, "HISS": 1.72, "HSE06, relaxed": 1.6}, "barrier's_range_across_methods": {"eV": 0.17, "percent_of_their_mean": 11}, "repeats": [{"method": "Exact exchange with RPA correlation in our DFT code, on r²SCAN's orbitals, with a screening cutoff of 200 eV and at the same k-point and structures. The program warns of so coarse a mesh, but in one InGaZnO₄ cell a 2×2×2 one moved a level and two barriers by under 0.01 eV (about 1% of a barrier).", "barrier_eV": 1.82}], "zero-point_change_eV": -0.06, "rates": {"100 °C": {"prefactor_THz": 930.0, "log10_of_the_rate_per_second": {"HSE06": -6.7, "DD-PBE0": -7.2, "HISS": -8.3, "HSE06, relaxed": -6.6}, "range_in_decades": 1.6, "H's_rate_over_D's": 2.5}, "250 °C": {"prefactor_THz": 530.0, "log10_of_the_rate_per_second": {"HSE06": -0.7, "DD-PBE0": -1.1, "HISS": -1.8, "HSE06, relaxed": -0.7}, "range_in_decades": 1.2, "H's_rate_over_D's": 1.9}, "400 °C": {"prefactor_THz": 420.0, "log10_of_the_rate_per_second": {"HSE06": 2.6, "DD-PBE0": 2.3, "HISS": 1.7, "HSE06, relaxed": 2.6}, "range_in_decades": 0.9, "H's_rate_over_D's": 1.7}}, "notes": ["At the saddle, in r²SCAN, the highest filled level lies over the conduction edge or within 0.3 eV of it, so in a larger cell the band may take its electrons.", "At the end, in r²SCAN, the highest filled level lies over the conduction edge or within 0.3 eV of it, so in a larger cell the band may take its electrons."]}]}], "note_on_the_runs": "A run of rough relaxations has up to four, with the time of all and the steps of the longest.", "run_times": ["rough r²SCAN relaxations of a search, in our DFT code, 11 runs (175 atoms): 214 to 935 s each on 4 vCPUs (AMD EPYC, Intel Xeon).", "rough r²SCAN bands, with their saddles and descents, in our DFT code, 40 runs (175 atoms): 265 to 8,408 s each on 4 vCPUs (AMD EPYC, Intel Xeon).", "r²SCAN saddle search and single point, in our DFT code, 5 runs (175 atoms): 272 to 350 s each on 8 vCPUs (AMD EPYC, Intel Xeon).", "single points in HSE06, DD-PBE0, HISS, with the search for lower states, in our DFT code, 8 runs (175 atoms): 42 to 99 s each on one H100.", "HSE06 saddle search and single point, in our DFT code, 4 runs (175 atoms): 32 to 36 s each on one H100.", "r²SCAN relaxation and single point, in our DFT code, 4 runs (175 atoms): 204 to 596 s each on 8 vCPUs (AMD EPYC, Intel Xeon).", "HSE06 relaxation and single point, in our DFT code, 4 runs (175 atoms): 23 to 38 s each on one H100.", "the whole cell's rough r²SCAN force constants, by finite differences, in our DFT code, 7 runs (175 atoms): 193 to 246 s each on one H100.", "single point with r²SCAN, then the RPA, in our DFT code, 4 runs (175 atoms): 93 to 103 s each on one H100.", "single points in r²SCAN, HSE06, DD-PBE0, HISS, with the search for lower states, in our DFT code, 2 runs (175 atoms): 41 to 63 s each on one H100."]}